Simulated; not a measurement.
{"material": "amorphous Al₄₂Zr₂₆Si₂₅Ti₇ oxide", "family": "optical oxide films and glasses", "design": {"base": "Al", "second": "Si", "second_percent": 25, "third": "Ti", "third_percent": 7, "fourth": "Zr", "fourth_percent": 26}, "nominal_atomic_percent": {"Al": 15.05, "O": 64.16, "Si": 8.96, "Ti": 2.51, "Zr": 9.32}, "method": "The learned potential PET-MAD-S 1.6 cooled 6 melts of about 100 atoms (starting temperature 3700 to 4000 K) at 81 to 88 K/ps, with its pressure corrected to DFT's, to 45% of their starting temperature, and then to 300 K in a few ps. r²SCAN+rVV10 then relaxed each glass's atoms and volume at 0 K. Springs kept the hot anions from pairing. So fast a quench leaves more disorder than a real glass has, and the composition may really crystallise or unmix. VASP then calculated the cells in r²SCAN+rVV10 at one k-point, without spin. A cell counts as relaxed if no force is over 0.15 eV/Å. A learned potential proposes how the ions follow a strain or a field, and directions in which it slides are pinned. That can leave one cell's modulus a fifth too high. The moduli are Voigt's averages, an upper bound. Neighbours are counted within 1.32 times the cation's usual distance to its three nearest anions, and their means are over the cations. The mean bond length averages each kind of bond's median. The formation energy is from the elements' crystals and molecules, whose runs had their own cutoff and k-meshes, with no correction. The electrons' responses are plain r²SCAN's. The spectrum is of independent electrons on a finer mesh, with the empty bands raised by HSE06's shift. Tauc's line is fitted where α is 30,000 to 200,000 per cm, and no gap is given where it ends well below the cells' lowest transitions. The index is at 633 nm, from ε∞ in a finite field, with that spectrum's dispersion.", "check_against_measurements": {"summary": "Against measurements on dense films and bulk glasses of oxides and oxynitrides, this method's mean error, and its root-mean-square error in a change, were: density 1% low and 5% (45 cases); Young's modulus 18% low and 21% (29 cases); index 1% high and 3% (34 cases); dielectric constant κ 3% low and 37% (76 cases); Tauc gap 13% low and 23% (31 cases, and 1 with no value). Over amorphous materials of all sorts, they were 1% high and 2% for 50 bond lengths, and 1% high and 13% for 53 coordination numbers. No formation energy or thermal conductivity was compared.", "properties": {"density": {"bar": "met", "least_change_taken_as_resolved": "12%"}, "Young's modulus": {"bar": "missed, with an error in a change of 21% (23% among films), against a bar of 11% and 64% for predicting no change", "least_change_taken_as_resolved": "26%"}, "refractive index": {"bar": "missed, with an error in a change of 4.1% among films, against a bar of 3.5% and 19% for predicting no change", "least_change_taken_as_resolved": "7%"}, "dielectric constant κ": {"bar": "missed, with an error in a change of 37% (45% among films), against a bar of 15% and 90% for predicting no change", "least_change_taken_as_resolved": "57%"}, "Tauc gap": {"bar": "missed, with an error in a change of 23%, against a bar of 9% and 39% for predicting no change", "least_change_taken_as_resolved": "26%"}, "mean bond length": {"bar": "missed, with an error in a change of 2.7% among films, against a bar of 2% and 22% for predicting no change", "least_change_taken_as_resolved": "4%"}, "mean coordination number": {"bar": "missed, with an error in a change of 13% (15% among films), against a bar of 10% and 69% for predicting no change", "least_change_taken_as_resolved": "17%"}}}, "density_g_per_cm3": {"mean": 3.581, "standard_error": 0.039, "cells": 6}, "youngs_modulus_gpa": {"mean": 110.802, "standard_error": 3.912, "cells": 6}, "refractive_index": {"mean": 1.803, "standard_error": 0.01, "cells": 4}, "static_dielectric_constant": {"mean": 10.075, "standard_error": 0.242, "cells": 4}, "tauc_gap_ev": {"mean": 4.69, "standard_error": 0.174, "cells": 4}, "mean_coordination": {"mean": 4.893, "standard_error": 0.042, "cells": 6}, "mean_bond_length_angstrom": {"mean": 1.884, "standard_error": 0.004, "cells": 6}, "formation_energy_ev_per_atom": {"mean": -3.243, "standard_error": 0.006, "cells": 6}, "reuss_lower_bound_on_youngs_modulus_gpa": 100.325, "neighbours": {"Al": {"O": {"number": 4.556, "median_distance_angstrom": 1.803}}, "O": {"Al": {"number": 1.065, "median_distance_angstrom": 1.803}, "Si": {"number": 0.566, "median_distance_angstrom": 1.629}, "Ti": {"number": 0.2, "median_distance_angstrom": 1.916}, "Zr": {"number": 0.901, "median_distance_angstrom": 2.132}}, "Si": {"O": {"number": 4.037, "median_distance_angstrom": 1.629}}, "Ti": {"O": {"number": 5.133, "median_distance_angstrom": 1.916}}, "Zr": {"O": {"number": 6.196, "median_distance_angstrom": 2.132}}}, "spectrum": {"note": "Near and below the gap it includes the defect states that so fast a quench leaves.", "photon_energy_ev": [3.7, 4.2, 4.7, 5.2, 5.7, 6.2, 6.7, 7.2, 7.7], "epsilon_2": [0.0, 0.0, 0.014, 0.155, 0.4, 0.748, 1.256, 1.82, 2.369]}, "notes_on_the_results": {"remarks": ["HSE06's highest filled and lowest empty levels at Γ, which may be a defect's, lie 4.47, 4.97, 4.41, 4.05 eV apart in the cells. It puts the six levels on each side of the gap 1.30 eV further apart, on average, than r²SCAN does.", "Tauc's line is fitted to the cells' mean r²SCAN spectrum of independent electrons, raised by that much, where α is 30,000 to 200,000 cm⁻¹. α first reaches 10,000 cm⁻¹ at 5.05 eV and 100,000 cm⁻¹ at 6.15 eV.", "The cells' own indices are 1.798, 1.780, 1.810, 1.825, and those cells' mean density is 3.586 g/cm³."]}, "run_times": ["melt and quench on the learned potential PET-MAD-S 1.6 (with VASP's single points, to correct its pressure), 6 runs (98 to 103 atoms): 6,361 to 7,024 s each on 4 vCPUs (AMD EPYC).", "r²SCAN+rVV10 relaxation in VASP, 6 runs (98 to 103 atoms): 267 to 3,038 s each on 16 vCPUs (AMD EPYC).", "r²SCAN response to a field in VASP, 4 runs (98 to 103 atoms): 828 to 1,948 s each on 16 vCPUs (AMD EPYC, Intel Xeon).", "r²SCAN+rVV10 force constants in VASP, 4 runs (98 to 103 atoms): 411 to 2,367 s each on 16 vCPUs (AMD EPYC).", "r²SCAN+rVV10 elastic constants in VASP, 6 runs (98 to 103 atoms): 766 to 1,443 s each on 16 vCPUs (AMD EPYC).", "HSE06 levels in VASP, 4 runs (98 to 103 atoms): 190 to 411 s each on 16 vCPUs (AMD EPYC).", "r²SCAN optical spectrum in VASP, 4 runs (98 to 103 atoms): 601 to 1,019 s each on 16 vCPUs (AMD EPYC)."]}